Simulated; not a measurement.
{"formula": "Ca2AgTeO6", "space_group": "P1", "property": "refractive index and optical absorption", "method": {"name": "r²SCAN by independent particles, moved to HSE06's gap, without excitons, local fields, phonons or spin–orbit coupling", "program": "dft", "known_error": "We have no test on magnets, and in our tests on 54 other crystals with direct gaps over 1.2 eV, it missed the refractive index measured below the gap by 3% on average."}, "notes": ["The onsets share the error of HSE06's gap. We have no test on such magnets, and in our tests on 44 magnetic insulators of 3d metals HSE06 missed the measured gap by 0.7 eV on average.", "The remaining notes are on the crystal's structure and ground state.", "r²SCAN can choose the wrong magnetic order, or give one to a crystal that really has none."], "caution": "Some of these results are doubtful; see the notes after them.", "values": {"refractive_index_at_long_wavelengths": 2.16, "electronic_permittivity": 4.68, "refractive_index_at_589_nm": 2.76, "refractive_index_at_589_nm_by_polarisation": {"at 28° from c": 1.98, "perpendicular to the bc plane": 2.36, "along b": 3.88}, "birefringence_at_long_wavelengths": 0.339, "birefringence_at_589_nm": 1.902, "abbe_number": null, "onset_of_direct_absorption_at_1_per_μm_eV": 2.05, "onset_above_band_gap_eV": 0.1, "onset_of_direct_absorption_at_10_per_μm_eV": 2.06, "direct_absorption_at_589_nm_per_μm": 23, "efficiency_of_an_ideal_solar_cell_0.5_μm_thick_by_direct_absorption_percent": 18.6}, "structure": {"cell": {"a": 5.469, "b": 5.573, "c": 5.79, "alpha": 117.88, "beta": 117.79, "gamma": 89.97}, "sites": [["Ag", "1a", 0, 0, 0], ["Ca", "1a", 0.2735, 0.8126, 0.5301], ["Ca", "1a", 0.7654, 0.3271, 0.5347], ["Te", "1a", 0.4916, 0.476, 0.9763], ["O", "1a", 0.1783, 0.2457, 0.5563], ["O", "1a", 0.241, 0.6949, 0.0698], ["O", "1a", 0.3713, 0.2124, 0.0624], ["O", "1a", 0.6222, 0.6932, 0.8528], ["O", "1a", 0.696, 0.2072, 0.8323], ["O", "1a", 0.8042, 0.6727, 0.39]], "relaxed_in": "r²SCAN", "starting_structure": "a calculated one from the Alexandria database"}, "ground_state": {"method": "r²SCAN", "program": "dft", "energy_above_hull_meV_per_atom": 69, "magnetic_order": "antiferromagnetic"}, "notes_on_the_results": {"notes": ["Every transition is moved up by 1.21 eV, which makes the least direct gap 2.05 eV, as in HSE06. The band gap in HSE06 is 1.95 eV, and without phonons nothing is absorbed between the two.", "The transition across r²SCAN's least direct gap is forbidden or nearly so: its Kane energy 2|p|²/m is under 0.01 eV. No transition at that point up to 3.0 eV higher has a mean Kane energy of 1 eV. But absorption is strong just above that gap, so the transition across the least direct gap doesn't describe the edge.", "Up to 9 eV, the mean ε₂, smoothed by 0.1 eV, has peaks of 2.6 at 2.1 eV, 3.8 at 3.4 eV and 2.1 at 5.7 eV.", "Light of 589 nm lies above the direct gap, so the index there is the real part of a complex one, which we haven't tested and which can change fast with the wavelength. The mean index doesn't rise from 656 nm to 486, where it is 2.47 and 2.24, so it has no Abbe number.", "The mean indices, the absorption, its onsets and the efficiency are from n and k averaged over the three principal polarisations, whose permittivities are the eigenvalues of the complex tensor. The electronic permittivity is the mean of those eigenvalues in the static limit, and so needn't be the mean index squared. At 589 nm the three polarisations have indices of 2.02, 2.39 and 3.88, and coefficients 4πk/λ of 1.4, 22 and 45 per μm. The principal polarisations aren't all linear here, so their indices differ from those of linear ones, which give the birefringence. Where the polarisations differ much, a real film or powder can be far from their mean, depending on its grains' size and orientation.", "Sunlight (AM1.5G) offers 15.7 mA/cm² above the band gap of 1.95 eV, of which a film 500 nm thick on a mirror, with no reflection at its front, absorbs 12.3 by direct transitions. With only the radiative loss of a perfect absorber with that gap, a film's efficiency would be 18.6%. That is as uncertain as the absorption near the edge.", "The shift exceeds the gap that it corrects, so the strength of the absorption near the edge is uncertain. Where that absorption is strong, the index is uncertain too, even at long wavelengths. In a magnet one shift for all transitions is crude, and those within an ion's own shell, which colour many such crystals, are missing. If p, d or f levels of Te form a band edge, spin–orbit coupling mixes them, which can brighten a weak or forbidden transition, though not one that parity forbids.", "The remaining notes are on the crystal's structure and ground state.", "Without a U, the gap in r²SCAN of a compound with moments on an open d shell can be several times too narrow."]}, "run_times": {"this_property": ["HSE06 single point with band energies (20 atoms, 32 k-points, bands at 8 k-points, spin-polarised): 72 s on 16 vCPUs (AMD EPYC).", "r²SCAN single point with independent-particle optics (20 atoms, 168 k-points, 84-point k-mesh for the optics, 170 bands, k·p interpolation between the k-points, spin-polarised): 1.9 min on 16 vCPUs (AMD EPYC).", "r²SCAN single point with independent-particle optics (20 atoms, 168 k-points, 1 k-point for the optics, 46 empty bands, spin-polarised): 2.4 min on 16 vCPUs (AMD EPYC).", "Together these used 88 vCPU-minutes."]}}